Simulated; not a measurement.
{"formula": "MgHgTe2", "space_group": "R3m", "property": "Seebeck coefficient against doping and temperature", "of": {"carriers": "holes"}, "method": {"name": "Boltzmann equation at a constant relaxation time, on r²SCAN's bands with spin–orbit coupling and without rVV10", "program": "The DFT code and BoltzTraP2 26.3.1", "known_error": "In our tests on 18 doped crystals with gaps under 1 eV in r²SCAN, it missed 76 measured coefficients by 24 μV/K in the median, and nine in ten by under 100."}, "notes": ["BoltzTraP2 interpolated the bands from 123 k-points that symmetry leaves distinct, and misses further points near the edges by about 2 meV.", "The undoped values hang on the gap, and the coefficient above all on the assumption that electrons and holes have the same relaxation time. At 300 K they hold only for a perfect crystal, since a real one's defects can outnumber so few carriers.", "Each mass is that of one parabolic band with as many holes and the same conductivity or Seebeck coefficient. Those are of the holes alone, and count the undoped crystal's own among them.", "The values without an axis are for grains of all orientations side by side.", "While one sign of carrier conducts, the coefficient depends on how the relaxation time changes with energy, and not on its length. The second set of values has scattering in proportion to the density of states, which in doped crystals missed measurements by more, nearly always falling short, and sometimes had the wrong sign.", "Doping only moves the Fermi level in the static crystal's bands, which is crude at 10²¹ per cm³. Phonon drag and polarons are left out, and whether the crystal can be so doped or so heated isn't calculated.", "The remaining notes are on the crystal's structure and ground state.", "The ground state's two gaps alone don't show whether spin–orbit coupling has inverted the bands.", "Without spin–orbit coupling, a narrow gap in r²SCAN+rVV10 of a compound of Sb, Te, Hg or Tl can be too wide as well as too narrow.", "With spin–orbit coupling a gap in r²SCAN+rVV10 is usually too narrow, unless the bands are inverted, so it needn't be nearer the real one than the gap without."], "caution": "Some of these results are doubtful; see the notes after them.", "values": {"net_doping_per_cm3": [1e+18, 1e+19, 1e+20, 1e+21], "seebeck_coefficient_microvolt_per_K": {"300 K": [384, 209, 104, 27], "600 K": [435, 338, 175, 56], "900 K": [-83, 350, 226, 85]}, "seebeck_coefficient_with_scattering_by_density_of_states_microvolt_per_K": {"300 K": [281, 106, 34, 9], "600 K": [-196, 204, 85, 20], "900 K": [-261, -157, 119, 34]}, "seebeck_coefficient_by_axis_microvolt_per_K": {"a": {"300 K": [380, 204, 101, 26], "600 K": [439, 333, 171, 53], "900 K": [-70, 349, 221, 81]}, "c": {"300 K": [455, 271, 126, 34], "600 K": [404, 383, 201, 68], "900 K": [-143, 355, 253, 102]}}, "conductivity_over_relaxation_time_1e18_per_ohm_m_s": {"300 K": [0.082, 0.72, 4.9, 32], "600 K": [0.06, 0.53, 4.6, 32], "900 K": [0.26, 0.48, 4.1, 31]}, "conductivity_over_relaxation_time_by_axis_1e18_per_ohm_m_s": {"a": {"300 K": [0.11, 0.99, 6.5, 40], "600 K": [0.08, 0.71, 5.9, 39], "900 K": [0.32, 0.62, 5.3, 38]}, "c": {"300 K": [0.016, 0.17, 1.8, 17], "600 K": [0.021, 0.18, 1.8, 17], "900 K": [0.14, 0.2, 1.8, 16]}}, "undoped_seebeck_coefficient_microvolt_per_K": {"300 K": -458, "600 K": -261, "900 K": -182}, "undoped_seebeck_coefficient_with_scattering_by_density_of_states_microvolt_per_K": {"300 K": -709, "600 K": -353, "900 K": -232}, "undoped_seebeck_coefficient_by_axis_microvolt_per_K": {"a": {"300 K": -411, "600 K": -246, "900 K": -174}, "c": {"300 K": -663, "600 K": -325, "900 K": -214}}, "undoped_conductivity_over_relaxation_time_1e18_per_ohm_m_s": {"300 K": 0.00028, "600 K": 0.047, "900 K": 0.33}, "undoped_conductivity_over_relaxation_time_by_axis_1e18_per_ohm_m_s": {"a": {"300 K": 0.00034, "600 K": 0.057, "900 K": 0.4}, "c": {"300 K": 0.00015, "600 K": 0.027, "900 K": 0.19}}, "undoped_carriers_of_each_sign_per_cm3": {"300 K": 590000000000000.0, "600 K": 1.2e+17, "900 K": 1e+18}, "fermi_level_below_the_valence_band_top_eV": {"300 K": [-0.05, 0.02, 0.12, 0.38], "600 K": [-0.18, -0.06, 0.09, 0.37], "900 K": [-0.3, -0.16, 0.04, 0.35]}, "conductivity_mass_in_electron_masses": {"300 K": [0.34, 0.39, 0.57, 0.87], "600 K": [0.52, 0.53, 0.62, 0.89], "900 K": [0.63, 0.63, 0.68, 0.92]}, "seebeck_mass_in_electron_masses": {"300 K": [0.43, 0.48, 0.81, 0.9], "600 K": [0.67, 0.7, 0.83, 0.94], "900 K": [0.8, 0.81, 0.86, 0.99]}, "highest_power_factor_over_relaxation_time_1e10_W_per_m_K2_s": {"300 K": 5.5, "600 K": 15, "900 K": 25}, "doping_at_that_power_factor_per_cm3": {"300 K": 1e+20, "600 K": 2e+20, "900 K": 3e+20}, "seebeck_coefficient_at_that_power_factor_microvolt_per_K": {"300 K": 89, "600 K": 133, "900 K": 144}, "with_a_coefficient_of_at_least_100_microvolt_per_K": {"highest_power_factor_over_relaxation_time_1e10_W_per_m_K2_s": {"300 K": 5.4}, "doping_at_that_power_factor_per_cm3": {"300 K": 1e+20}, "seebeck_coefficient_at_that_power_factor_microvolt_per_K": {"300 K": 101}}, "gap_of_these_bands_eV": 0.42}, "structure": {"cell": {"a": 4.598, "c": 22.305}, "sites": [["Mg", "3a", 0, 0, 0], ["Hg", "3a", 0, 0, 0.4982], ["Te", "3a", 0, 0, 0.371], ["Te", "3a", 0, 0, 0.8747]], "relaxed_in": "r²SCAN+rVV10", "starting_structure": "a calculated one from the Alexandria database"}, "ground_state": {"method": "r²SCAN+rVV10", "program": "dft", "energy_above_hull_meV_per_atom": 11, "magnetic_order": "none"}, "notes_on_the_results": {"notes": ["The undoped crystal's own electrons and holes change the coefficient by 10 μV/K or more up to 10¹⁸ per cm³ at 600 K and up to 10¹⁹ at 900 K, and the second set's often at heavier doping and lower temperature too. Those values, of which some even have their sign reversed, hang on the gap, and on giving electrons and holes the same relaxation time. r²SCAN usually makes a gap too narrow. HSE06 gives these bands a gap of 0.74 eV.", "The bands have a gap of 0.42 eV, against a gap of 0.65 eV without spin–orbit coupling.", "Within 0.3 eV of their top, the valence bands have maxima at Γ (one valley).", "The highest power factor is sought among the dopings of 10¹⁷ to 10²¹ per cm³ that give the coefficient the carriers' own sign, and leave the Fermi level within 0.5 eV of the gap. At 300 K its coefficient is under 100 μV/K in size, so the carriers' own conduction of heat would leave a poor thermoelectric."]}, "run_times": {"this_property": ["r²SCAN single point, 2 runs (4 atoms): 4 s (64 k-points) and 5 s (256 k-points) on 4 vCPUs (AMD EPYC 9R45).", "r²SCAN single point with band energies, 2 runs (4 atoms, 196 k-points): 7 s (bands at 3 k-points) and 10 s (bands at 98 k-points) on 4 vCPUs.", "r²SCAN+SOC single point with band energies, 2 runs (4 atoms, 196 k-points): 31 s (bands at 16 k-points) and 36 s (bands at 35 k-points) on 4 vCPUs (AMD EPYC).", "r²SCAN+SOC single point with band energies, 2 runs (4 atoms, 196 k-points): 10 s (bands at 41 k-points) and 16 s (bands at 55 k-points) on 16 vCPUs (AMD EPYC).", "BoltzTraP2, band interpolation and Boltzmann transport (4 atoms, 10 bands, 123 irreducible k-points): 9 s on 4 vCPUs (Intel Xeon).", "BoltzTraP2, band interpolation and search for valleys (4 atoms, 10 bands, 123 irreducible k-points): 8 s on 4 vCPUs (Intel Xeon).", "Together these used 14 vCPU-minutes."]}}